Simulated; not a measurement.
{"material": "amorphous SiO₂/largely crystalline HfO₂ with an oxide layer of 50% C and 50% Gd", "family": "dipole layers between amorphous silica and largely crystalline hafnia", "design": {"dopant": "Gd", "codopant": "C", "share": 50}, "added_cations_1e14_per_cm2": {"C": 3.63, "Gd": 3.63}, "method": "Learned potentials made this structure. NEP89 quenched the two films, and PET-MAD relaxed them, and then, with every mass set to 25 u, melted the middle of the stack at 5000 K, held it at 3200 K for 4.5 ps, cooled it to 1400 K in 9 ps and then to 100 K, and relaxed it. r²SCAN in VASP at 420 eV (PAW, Γ point, dipole correction) then relaxed it for up to 12 steps, towards 0.12 eV/Å. Atoms tagged 0 stayed where the potentials put them, and those tagged 2 moved as one body. A threshold shift is the vacuum step of a blank, which is the same stack with a layer of HfO₂, less this stack's. The learned potential is poor for open 4f shells, so it melted Y in place of Gd, and only the DFT relaxation tells the two apart. There Gd is trivalent, with its 4f electrons held in the core, so their levels are left out of the gap. In trials with C alone, no chain of bonds joined the silica to the hafnia in 12 of 16 cells. The shift of such a cell is that of two separate faces with the oxide between them, and not of a bonded gate stack. About half of the carbon was free CO₂. Our DFT code has no PAW file of Eu, Gd or Yb with 4f in the core, so VASP calculated these cells. The undoped ones are our DFT code's.", "check_against_measurements": "This method missed its check: for six elements, differences between mean shifts were 0.32 V off, where 0.25 was allowed and predicting no change gives 0.44. That supports a large change's direction, and not its size. The other quantities are unchecked. No measured shift was compared for C. Measured with Gd alone, in other stacks: about −0.35 V from a cap of unknown dose, though +0.11 V without the gate's silicon overlayer (Caraveo-Frescas et al., Applied Physics Letters, 2012).", "limits": "There is no silicon channel, gate metal or fixed charge, and the layer was put at the interface by hand. The potentials have no explicit long-range electrostatics. PET-MAD's energies favour large dipoles more than r²SCAN's do, so it probably exaggerates differences between layers. The slab's free faces can set its gap. The melt's height is fixed by an assumed volume for each oxide, which the added thickness mostly repeats.", "note": "This is one small glass. Its step scatters from glass to glass by 0.6 to 1.2 V, depending on the layer, so only the mean of many is a prediction. A state's shares are of its weight inside VASP's PAW spheres, and another division would give other shares.", "zero_of_the_shifts": "The blank only adds HfO₂ to HfO₂, which should shift nothing, yet its vacuum step lies 0.26 ± 0.05 V from that of the stack with no layer, for an unknown cause. So the zero of these shifts is unsure by about that much, and those from the blank were mostly more negative than the measured ones.", "threshold_shift_of_all_cells_V": {"mean": -0.53, "standard_error": 0.09, "cells": 125, "mean_from_the_stack_with_no_layer": -0.276}, "r2SCAN": {"vacuum_step_hafnia_less_silica_eV": -1.113, "slab_gap_eV": 4.179, "highest_filled_state_shares": {"O": 0.96, "Si": 0.0, "Hf": 0.01, "C": 0.0, "Gd": 0.02}, "lowest_empty_state_shares": {"O": 0.13, "Si": 0.0, "Hf": 0.85, "C": 0.0, "Gd": 0.01}, "threshold_shift_V": -0.177, "largest_force_left_eV_per_angstrom": 0.452, "dopants": {"C": {"effective_coordination_number": 2.89, "oxygen_bond_angstrom": 1.283, "share_of_its_oxygens_on_Si": 0.08, "share_of_its_oxygens_on_Hf": 0.58}, "Gd": {"effective_coordination_number": 5.45, "oxygen_bond_angstrom": 2.292, "share_of_its_oxygens_on_Si": 0.33, "share_of_its_oxygens_on_Hf": 0.4}}, "Si_O_Si_bridges": 45, "oxygens_on_one_Si": 6, "O_O_bonds": 0}, "structure_from_the_learned_potentials": {"cell_angstrom": [10.5, 10.5, 30.0], "elements": "O O O Si O Si Si Si Si O O O Si O O Si O O Si O Si O O Si O Si O Si O Si O O O O O Si O O Si O Si O O O O O O Si O O O O O O O Si O Si Si Si Si O Si O O O O O Si O O O O Hf O Hf Hf O O O O O O O O O Hf Hf O O O Hf O Hf O O O O Hf O Hf O O O Hf O Hf Hf O O O O Hf Hf Hf O Hf Hf O Hf O O O Hf Hf Hf O O O Hf O Hf O O O O O O O O Hf O O O O O O O O C O O O Gd O O Gd Gd C C O O C O Gd O", "tags": "1010011110010111110000110000100011111101010100100001000111101011010101002212212212222111212111222221221121112122122111121111221212211121211112221111111111111111111111", "positions_angstrom": [[2.982, 5.202, 10.384], [8.64, 5.703, 7.691], [1.962, 9.759, 9.318], [5.654, 4.928, 6.881], [6.681, 10.021, 8.99], [5.993, 0.942, 9.255], [8.882, 5.442, 11.499], [0.516, 7.84, 11.88], [1.687, 4.81, 9.45], [6.353, 4.644, 8.328], [8.553, 8.902, 7.573], [9.816, 4.57, 12.474], [1.719, 0.686, 8.672], [2.681, 5.332, 13.14], [6.905, 7.836, 12.91], [8.424, 0.845, 10.783], [7.093, 1.642, 10.234], [0.522, 9.512, 12.07], [2.967, 1.622, 6.103], [2.766, 3.223, 5.792], [8.082, 9.222, 9.07], [2.188, 3.916, 8.161], [7.649, 8.257, 10.347], [0.505, 2.43, 10.938], [8.873, 7.211, 5.544], [7.969, 4.474, 8.538], [9.904, 9.843, 5.532], [2.728, 4.519, 6.745], [7.422, 5.5, 12.204], [0.227, 0.651, 6.073], [0.451, 7.987, 6.913], [4.494, 1.259, 5.609], [4.865, 6.328, 11.931], [9.1, 10.355, 9.662], [8.525, 4.748, 10.036], [2.592, 8.305, 9.559], [1.362, 1.673, 9.83], [5.642, 9.683, 11.805], [8.563, 2.838, 6.15], [1.155, 1.749, 12.287], [8.208, 5.837, 6.12], [1.61, 0.126, 14.177], [2.876, 1.287, 7.697], [4.429, 3.762, 12.383], [8.455, 3.114, 7.764], [5.592, 3.574, 6.016], [9.712, 6.937, 11.435], [9.53, 8.482, 6.359], [0.432, 0.506, 7.688], [6.58, 5.996, 6.073], [1.726, 0.815, 5.411], [1.666, 7.625, 10.73], [4.114, 5.325, 7.007], [0.811, 6.047, 8.7], [7.326, 1.817, 5.734], [7.098, 8.966, 11.767], [4.568, 0.728, 10.009], [1.573, 0.187, 12.505], [4.305, 9.968, 11.003], [1.43, 6.865, 7.448], [3.742, 5.112, 11.85], [1.761, 5.754, 6.296], [6.215, 6.328, 12.882], [0.744, 3.962, 10.462], [8.563, 4.352, 5.464], [3.056, 10.309, 11.99], [5.712, 1.647, 7.848], [4.045, 8.595, 10.17], [5.797, 2.002, 6.277], [8.065, 10.288, 11.997], [2.737, 7.598, 8.078], [9.898, 2.016, 5.769], [8.277, 3.054, 22.776], [9.751, 10.053, 24.16], [6.778, 8.248, 20.934], [9.753, 3.053, 24.161], [1.914, 8.303, 23.057], [9.932, 4.458, 20.257], [0.547, 4.801, 24.528], [3.027, 6.553, 22.773], [6.753, 6.582, 18.809], [5.748, 6.555, 22.579], [8.606, 1.304, 24.589], [3.355, 4.803, 24.587], [8.275, 6.556, 22.777], [2.192, 5.546, 15.778], [5.731, 3.014, 20.451], [0.225, 9.914, 16.951], [0.546, 8.304, 24.531], [4.143, 9.396, 17.614], [5.747, 10.053, 22.58], [5.482, 10.151, 20.46], [4.601, 4.616, 20.059], [0.537, 6.331, 20.456], [0.5, 3.052, 22.573], [5.795, 1.303, 24.536], [3.029, 3.053, 22.772], [8.606, 8.305, 24.589], [4.501, 3.052, 24.163], [9.185, 6.791, 19.8], [7.164, 1.304, 23.064], [3.354, 1.304, 24.586], [1.315, 9.895, 18.697], [3.791, 9.874, 15.438], [7.166, 4.804, 23.063], [1.703, 8.399, 16.719], [5.316, 6.487, 20.26], [0.544, 10.3, 20.495], [0.498, 10.052, 22.574], [6.999, 4.899, 20.9], [0.498, 6.554, 22.574], [8.607, 4.806, 24.588], [7.96, 8.324, 19.313], [7.162, 8.304, 23.066], [1.916, 4.801, 23.057], [1.824, 1.312, 20.971], [2.842, 5.072, 17.712], [2.705, 8.257, 18.753], [7.349, 2.989, 19.082], [4.498, 10.053, 24.164], [1.463, 8.294, 20.761], [1.586, 6.528, 18.749], [1.819, 4.85, 21.008], [8.257, 4.914, 19.245], [1.915, 1.304, 23.057], [9.751, 6.554, 24.16], [7.034, 1.2, 20.977], [5.796, 4.802, 24.533], [9.435, 4.949, 15.492], [4.499, 6.552, 24.163], [5.75, 3.052, 22.579], [8.278, 1.097, 19.198], [10.024, 1.636, 20.015], [6.812, 10.039, 18.913], [3.353, 8.303, 24.585], [4.087, 6.614, 18.428], [0.546, 1.304, 24.528], [4.629, 1.389, 20.098], [7.782, 4.979, 17.018], [9.175, 9.721, 20.054], [1.001, 3.098, 20.268], [3.026, 10.053, 22.773], [8.275, 10.054, 22.776], [5.794, 8.303, 24.538], [0.902, 7.323, 13.393], [5.707, 5.746, 14.337], [9.16, 8.347, 17.518], [1.325, 0.983, 16.164], [4.248, 8.471, 20.203], [8.701, 8.333, 16.261], [7.626, 7.773, 15.995], [2.559, 2.138, 14.715], [4.55, 7.899, 15.987], [0.572, 5.183, 14.005], [9.802, 4.599, 17.677], [9.458, 2.034, 11.073], [2.523, 7.71, 14.928], [3.961, 4.056, 14.505], [9.048, 4.834, 16.68], [4.19, 9.14, 16.358], [1.964, 3.544, 18.597], [9.484, 8.958, 15.458], [1.881, 1.14, 15.037], [9.266, 0.612, 17.551], [5.922, 6.226, 16.577], [4.499, 4.507, 16.66]]}, "structure_after_r2SCAN": {"cell_angstrom": [10.5, 10.5, 30.0], "elements": "O O O Si O Si Si Si Si O O O Si O O Si O O Si O Si O O Si O Si O Si O Si O O O O O Si O O Si O Si O O O O O O Si O O O O O O O Si O Si Si Si Si O Si O O O O O Si O O O O Hf O Hf Hf O O O O O O O O O Hf Hf O O O Hf O Hf O O O O Hf O Hf O O O Hf O Hf Hf O O O O Hf Hf Hf O Hf Hf O Hf O O O Hf Hf Hf O O O Hf O Hf O O O O O O O O Hf O O O O O O O O C O O O Gd O O Gd Gd C C O O C O Gd O", "tags": "1010011110010111110000110000100011111101010100100001000111101011010101002212212212222111212111222221221121112122122111121111221212211121211112221111111111111111111111", "positions_angstrom": [[3.112, 5.273, 10.242], [8.64, 5.703, 7.691], [1.978, 9.764, 9.309], [5.654, 4.928, 6.881], [6.681, 10.021, 8.99], [6.003, 0.955, 9.251], [8.992, 5.431, 11.458], [0.619, 7.789, 11.899], [1.752, 4.842, 9.431], [6.353, 4.644, 8.328], [8.553, 8.902, 7.573], [9.925, 4.506, 12.373], [1.719, 0.686, 8.672], [3.026, 5.311, 12.956], [6.996, 7.895, 12.866], [8.457, 0.899, 10.733], [7.12, 1.682, 10.19], [0.579, 9.449, 12.164], [2.967, 1.622, 6.103], [2.766, 3.223, 5.792], [8.082, 9.222, 9.07], [2.188, 3.916, 8.161], [7.691, 8.281, 10.362], [0.552, 2.447, 10.946], [8.873, 7.211, 5.544], [7.969, 4.474, 8.538], [9.904, 9.843, 5.532], [2.728, 4.519, 6.745], [7.561, 5.515, 12.195], [0.227, 0.651, 6.073], [0.451, 7.987, 6.913], [4.494, 1.259, 5.609], [5.063, 6.402, 11.683], [9.103, 10.378, 9.628], [8.582, 4.744, 10.01], [2.628, 8.321, 9.544], [1.38, 1.666, 9.839], [5.67, 9.722, 11.81], [8.563, 2.838, 6.15], [1.136, 1.721, 12.305], [8.208, 5.837, 6.12], [1.651, 0.186, 14.256], [2.876, 1.287, 7.697], [4.749, 3.78, 12.064], [8.455, 3.114, 7.764], [5.592, 3.574, 6.016], [9.798, 6.926, 11.426], [9.53, 8.482, 6.359], [0.432, 0.506, 7.688], [6.58, 5.996, 6.073], [1.726, 0.815, 5.411], [1.715, 7.625, 10.697], [4.114, 5.325, 7.007], [0.811, 6.047, 8.7], [7.326, 1.817, 5.734], [7.145, 9.048, 11.755], [4.584, 0.766, 10.023], [1.586, 0.168, 12.567], [4.323, 10.01, 11.018], [1.43, 6.865, 7.448], [4.006, 5.122, 11.616], [1.761, 5.754, 6.296], [6.342, 6.401, 12.717], [0.919, 3.971, 10.515], [8.563, 4.352, 5.464], [3.071, 10.335, 12.014], [5.712, 1.647, 7.848], [4.069, 8.644, 10.171], [5.797, 2.002, 6.277], [8.097, 10.374, 11.972], [2.737, 7.598, 8.078], [9.898, 2.016, 5.769], [8.828, 2.909, 22.312], [10.302, 9.908, 23.696], [7.341, 8.128, 20.498], [10.304, 2.908, 23.696], [2.464, 8.158, 22.593], [10.465, 4.346, 19.895], [1.098, 4.656, 24.064], [3.578, 6.408, 22.308], [7.296, 6.483, 18.476], [6.299, 6.41, 22.115], [9.157, 1.16, 24.125], [3.905, 4.658, 24.123], [8.826, 6.412, 22.312], [2.789, 5.274, 15.566], [6.272, 2.863, 19.989], [0.818, 9.758, 16.428], [1.097, 8.159, 24.067], [4.511, 9.406, 17.261], [6.298, 9.909, 22.115], [6.055, 10.019, 20.005], [5.164, 4.503, 19.534], [1.084, 6.18, 20.023], [1.051, 2.908, 22.108], [6.346, 1.158, 24.072], [3.58, 2.909, 22.308], [9.157, 8.161, 24.125], [5.052, 2.907, 23.698], [9.754, 6.647, 19.331], [7.715, 1.16, 22.6], [3.904, 1.159, 24.122], [1.759, 9.654, 18.255], [4.239, 9.926, 15.062], [7.716, 4.659, 22.598], [2.222, 8.218, 16.24], [5.856, 6.409, 19.88], [1.059, 10.164, 20.036], [1.048, 9.907, 22.109], [7.518, 4.724, 20.492], [1.049, 6.409, 22.11], [9.158, 4.661, 24.124], [8.535, 8.192, 18.875], [7.713, 8.16, 22.602], [2.467, 4.657, 22.593], [2.34, 1.156, 20.518], [3.481, 4.859, 17.496], [3.214, 8.137, 18.353], [7.882, 2.829, 18.674], [5.048, 9.908, 23.699], [2.026, 8.15, 20.33], [2.175, 6.365, 18.348], [2.363, 4.703, 20.563], [8.783, 4.776, 18.908], [2.466, 1.159, 22.592], [10.302, 6.409, 23.696], [7.576, 1.046, 20.518], [6.346, 4.658, 24.069], [9.822, 4.641, 15.2], [5.049, 6.407, 23.699], [6.301, 2.908, 22.114], [8.833, 0.944, 18.702], [10.549, 1.489, 19.557], [7.365, 9.877, 18.45], [3.904, 8.158, 24.121], [4.67, 6.55, 18.0], [1.097, 1.159, 24.064], [5.184, 1.245, 19.668], [8.232, 4.867, 16.754], [9.689, 9.602, 19.637], [1.492, 2.937, 19.868], [3.576, 9.909, 22.309], [8.826, 9.91, 22.312], [6.345, 8.158, 24.074], [1.159, 7.139, 13.295], [5.734, 5.839, 14.125], [9.756, 8.212, 17.105], [2.034, 1.014, 16.239], [4.807, 8.332, 19.796], [9.222, 8.193, 15.873], [8.127, 7.62, 15.681], [2.796, 2.168, 14.449], [5.048, 7.957, 15.64], [0.931, 4.923, 13.766], [10.178, 4.106, 17.35], [9.494, 2.085, 11.003], [3.159, 7.281, 14.538], [4.37, 3.923, 14.296], [9.444, 4.518, 16.389], [4.614, 9.182, 15.981], [2.495, 3.346, 18.239], [9.943, 8.827, 15.023], [2.232, 1.2, 15.011], [9.824, 0.429, 17.081], [6.355, 6.211, 16.339], [5.092, 4.312, 16.415]]}, "run_times": ["melt and quench of 2 cells with the learned potential PET-MAD, 64 runs (166 atoms): 3,452 to 7,091 s each on 4 vCPUs (AMD EPYC).", "r²SCAN relaxation in VASP, 126 runs (166 atoms): 1,033 to 8,499 s each on 16 vCPUs (AMD EPYC, Intel Xeon).", "HSE06 single point in VASP, 4 runs (166 atoms): 1,476 to 3,916 s each on 16 vCPUs (AMD EPYC)."]}